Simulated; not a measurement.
{"material": "amorphous La₀.₅Ta₀.₅O₁.₂₂N₀.₅₂ on 3C-SiC", "family": "amorphous insulators on silicon, germanium and other cubic channels", "design": {"channel": "3C-SiC", "host": "Ta", "guest": "La", "share": 0.5, "nitrogen": 0.3}, "what": "one cell of amorphous La₀.₅Ta₀.₅O₁.₂₂N₀.₅₂", "formula": "La17Ta17N18O41", "method": "Quenched from the melt with the learned potential PET-MAD, which also gave the vibrations, and relaxed with its cell in r²SCAN (our DFT code). The gap with vibrations is from one snapshot, so its difference from the gap at rest is noisy. A gap is at Γ. It passes over one filled level for every 20 anions, and up to as many empty ones that are spread over fewer than ten atoms. The optical permittivity is from r²SCAN in VASP.", "check_against_measurements": {"summary": "This method failed its check, against internal photoemission from one group on 12 channels and photoemission from seven groups on silicon. Between channels, a change in the insulator's conduction edge over the channel's valence edge was 0.68 eV off (root mean square), where 0.5 was allowed and predicting no change gives 0.70. A change of insulator was 0.69 eV off for electrons, against 0.64, and 0.87 for holes, against 0.92. Without silica, both were about twice as far off as predicting no change. Against internal photoemission, the conduction edges of insulators other than silica lay 0.5 eV too low on silicon, on average, and 0.5 eV too high on germanium. Barriers for holes were 0.7 eV too high on average, and Al₂O₃'s and HfO₂'s on silicon 0.9 to 2.3 eV too high. Nine of the alloy channels weren't compared, SiGe among them. The channel's gap, which the barrier for electrons subtracts, is unchecked, as are the density, the permittivity and the bonds.", "properties": {}}, "caveats": ["By our own rule, a cell is partly crystallised if its cations' strongest Bragg peak is over half a perfect crystal's. Glassy ones have 0.15 to 0.4 of it, and some lie between.", "The hybrid's gaps of these glasses can miss those of real films by about 2 eV either way. Silica's is 9.9 eV against a measured 8.9 (Afanas'ev and Stesmans, 2000)."], "quench_ps": 13.8, "partly_crystallised": false, "density_g_cm3": 7.147, "optical_permittivity_zz": 4.703, "gap_ev": {"r2scan": 3.365, "hse06": 4.194, "dielectric_dependent_pbe0": 4.649, "dielectric_dependent_pbe0_with_vibrations": 4.288}, "cations": {"La": {"anions_around": 6.706, "median_bond_angstrom": 2.488}, "Ta": {"anions_around": 5.294, "median_bond_angstrom": 1.975}}, "largest_force_left_ev_angstrom": 0.047, "structure_from_learned_potential": {"lattice_angstrom": [[11.376, 0.0, 0.0], [0.0, 11.376, 0.0], [0.0, 0.0, 11.376]], "sites_fractional": [["O", 0.2592, 0.8127, 0.7096], ["La", 0.4804, 0.7583, 0.6437], ["Ta", 0.1204, 0.326, 0.7843], ["O", 0.5987, 0.4606, 0.7408], ["O", 0.6274, 0.0864, 0.5019], ["O", 0.7854, 0.5544, 0.4776], ["N", 0.594, 0.1901, 0.7631], ["O", 0.3227, 0.1091, 0.9788], ["La", 0.024, 0.128, 0.577], ["Ta", 0.4227, 0.2138, 0.0596], ["Ta", 0.6589, 0.5116, 0.5855], ["Ta", 0.5299, 0.1072, 0.6383], ["O", 0.5554, 0.7815, 0.8561], ["N", 0.4281, 0.9931, 0.7232], ["O", 0.8881, 0.5472, 0.2221], ["Ta", 0.0531, 0.5488, 0.2899], ["Ta", 0.2891, 0.9261, 0.9962], ["La", 0.9685, 0.519, 0.575], ["N", 0.4097, 0.2038, 0.557], ["O", 0.1326, 0.6255, 0.6557], ["O", 0.3701, 0.2177, 0.2128], ["O", 0.0985, 0.4457, 0.1483], ["O", 0.6485, 0.3655, 0.4944], ["La", 0.2503, 0.0521, 0.2864], ["O", 0.1661, 0.2168, 0.4179], ["Ta", 0.849, 0.9303, 0.7101], ["Ta", 0.0094, 0.2465, 0.2985], ["La", 0.1643, 0.7854, 0.5088], ["O", 0.6305, 0.5378, 0.2243], ["N", 0.9101, 0.0742, 0.7608], ["O", 0.3791, 0.3872, 0.3916], ["N", 0.322, 0.758, 0.9488], ["La", 0.7746, 0.414, 0.3332], ["La", 0.7897, 0.9781, 0.4008], ["O", 0.6708, 0.6795, 0.6473], ["La", 0.5361, 0.2158, 0.3639], ["N", 0.1891, 0.9313, 0.1209], ["N", 0.7253, 0.3736, 0.999], ["La", 0.6046, 0.9927, 0.8919], ["O", 0.6387, 0.8539, 0.3014], ["O", 0.0127, 0.3286, 0.6539], ["O", 0.1207, 0.8988, 0.3421], ["O", 0.5945, 0.6012, 0.0008], ["Ta", 0.2594, 0.0162, 0.7257], ["Ta", 0.227, 0.6674, 0.7835], ["O", 0.4619, 0.0206, 0.2916], ["O", 0.8, 0.1256, 0.9788], ["N", 0.9203, 0.1545, 0.398], ["O", 0.5139, 0.5689, 0.5302], ["O", 0.3582, 0.7508, 0.4734], ["Ta", 0.5799, 0.9641, 0.1907], ["O", 0.6528, 0.8471, 0.068], ["Ta", 0.9729, 0.7491, 0.9518], ["La", 0.7822, 0.2861, 0.7937], ["N", 0.0044, 0.2953, 0.8987], ["O", 0.0929, 0.1502, 0.1886], ["O", 0.2522, 0.3963, 0.6245], ["N", 0.1022, 0.6559, 0.9054], ["O", 0.9723, 0.8963, 0.0385], ["O", 0.922, 0.9267, 0.5609], ["O", 0.2236, 0.5789, 0.2913], ["La", 0.4164, 0.3956, 0.7748], ["Ta", 0.7256, 0.1979, 0.1075], ["O", 0.8766, 0.2791, 0.182], ["N", 0.703, 0.0841, 0.2355], ["La", 0.0179, 0.0933, 0.9564], ["La", 0.7169, 0.6356, 0.8335], ["La", 0.2375, 0.5839, 0.0749], ["N", 0.89, 0.7989, 0.8127], ["La", 0.9379, 0.4445, 0.0357], ["O", 0.6207, 0.3168, 0.2011], ["N", 0.005, 0.4071, 0.3777], ["O", 0.3776, 0.602, 0.7557], ["Ta", 0.2898, 0.305, 0.4971], ["O", 0.4233, 0.6595, 0.144], ["O", 0.8875, 0.8568, 0.2637], ["Ta", 0.5962, 0.4472, 0.0751], ["N", 0.568, 0.1292, 0.0547], ["O", 0.2179, 0.447, 0.8529], ["N", 0.4508, 0.3755, 0.0072], ["O", 0.1766, 0.9611, 0.8641], ["N", 0.1982, 0.1767, 0.755], ["La", 0.7552, 0.7104, 0.1905], ["N", 0.0619, 0.6962, 0.1531], ["N", 0.4486, 0.9154, 0.0647], ["La", 0.4198, 0.5992, 0.3494], ["O", 0.1911, 0.996, 0.5775], ["O", 0.0282, 0.6507, 0.4216], ["Ta", 0.4822, 0.7517, 0.0122], ["O", 0.8545, 0.6429, 0.9992], ["O", 0.6839, 0.9505, 0.6996], ["Ta", 0.0435, 0.8508, 0.1984], ["O", 0.8122, 0.4789, 0.7054]]}, "structure_after_r2scan": {"lattice_angstrom": [[11.471, 0.049, -0.081], [0.049, 11.03, -0.141], [-0.081, -0.141, 11.656]], "sites_fractional": [["O", 0.2576, 0.8064, 0.7121], ["La", 0.4772, 0.7571, 0.6502], ["Ta", 0.1223, 0.3262, 0.7835], ["O", 0.6016, 0.4636, 0.736], ["O", 0.6289, 0.0828, 0.503], ["O", 0.7863, 0.5611, 0.48], ["N", 0.585, 0.1976, 0.7578], ["O", 0.3206, 0.1102, 0.9886], ["La", 0.0231, 0.1228, 0.5762], ["Ta", 0.4212, 0.2185, 0.0687], ["Ta", 0.6638, 0.5157, 0.5837], ["Ta", 0.5328, 0.097, 0.6383], ["O", 0.5554, 0.7783, 0.8579], ["N", 0.4221, 0.9915, 0.7243], ["O", 0.8903, 0.5516, 0.223], ["Ta", 0.0545, 0.552, 0.2902], ["Ta", 0.2887, 0.927, 0.0001], ["La", 0.9689, 0.5174, 0.5696], ["N", 0.4112, 0.1895, 0.5482], ["O", 0.1324, 0.6177, 0.6539], ["O", 0.3718, 0.2272, 0.2178], ["O", 0.0998, 0.442, 0.152], ["O", 0.6548, 0.366, 0.4899], ["La", 0.2576, 0.0511, 0.2926], ["O", 0.1666, 0.2129, 0.4248], ["Ta", 0.8327, 0.9312, 0.7039], ["Ta", 0.0068, 0.2411, 0.3032], ["La", 0.171, 0.7787, 0.504], ["O", 0.6341, 0.5503, 0.2258], ["N", 0.8901, 0.0836, 0.7486], ["O", 0.3789, 0.3928, 0.4066], ["N", 0.3214, 0.7475, 0.9413], ["La", 0.7741, 0.4227, 0.3301], ["La", 0.7885, 0.9758, 0.3961], ["O", 0.6749, 0.6864, 0.6528], ["La", 0.539, 0.218, 0.3705], ["N", 0.2035, 0.9193, 0.1288], ["N", 0.7216, 0.3744, 0.0065], ["La", 0.6058, 0.9898, 0.8972], ["O", 0.6412, 0.8503, 0.2894], ["O", 0.0203, 0.3279, 0.6529], ["O", 0.1238, 0.8976, 0.3427], ["O", 0.606, 0.6083, 0.0048], ["Ta", 0.2554, 0.9986, 0.7292], ["Ta", 0.2254, 0.6523, 0.7842], ["O", 0.4645, 0.0211, 0.2854], ["O", 0.7926, 0.1246, 0.9791], ["N", 0.9183, 0.1533, 0.4021], ["O", 0.5225, 0.5769, 0.5241], ["O", 0.364, 0.7573, 0.473], ["Ta", 0.585, 0.9687, 0.1852], ["O", 0.672, 0.8707, 0.0622], ["Ta", 0.9733, 0.7554, 0.9503], ["La", 0.7746, 0.2895, 0.7913], ["N", 0.0015, 0.3027, 0.8913], ["O", 0.0936, 0.1392, 0.2027], ["O", 0.2588, 0.3807, 0.6388], ["N", 0.1002, 0.6606, 0.902], ["O", 0.9827, 0.9064, 0.0404], ["O", 0.9095, 0.9199, 0.5626], ["O", 0.2218, 0.5906, 0.2965], ["La", 0.4262, 0.3861, 0.7802], ["Ta", 0.7228, 0.2019, 0.1077], ["O", 0.8756, 0.2761, 0.1863], ["N", 0.7026, 0.0904, 0.2363], ["La", 0.0065, 0.0892, 0.9285], ["La", 0.7183, 0.6352, 0.8341], ["La", 0.2328, 0.5836, 0.0744], ["N", 0.8843, 0.8169, 0.82], ["La", 0.9377, 0.4401, 0.0415], ["O", 0.6164, 0.323, 0.2029], ["N", 0.008, 0.4094, 0.3762], ["O", 0.3793, 0.5947, 0.7502], ["Ta", 0.2928, 0.3004, 0.5027], ["O", 0.4221, 0.6445, 0.1345], ["O", 0.8915, 0.8654, 0.2565], ["Ta", 0.5935, 0.4537, 0.0813], ["N", 0.5657, 0.1296, 0.0583], ["O", 0.2217, 0.4553, 0.8526], ["N", 0.4496, 0.3804, 0.0105], ["O", 0.1763, 0.951, 0.8715], ["N", 0.1827, 0.1639, 0.7634], ["La", 0.7601, 0.7174, 0.175], ["N", 0.0572, 0.6968, 0.1503], ["N", 0.4541, 0.9078, 0.0575], ["La", 0.4228, 0.6053, 0.3473], ["O", 0.1841, 0.9866, 0.5832], ["O", 0.0248, 0.6543, 0.4218], ["Ta", 0.4753, 0.7421, 0.0044], ["O", 0.8595, 0.6414, 0.9915], ["O", 0.6663, 0.9521, 0.6949], ["Ta", 0.0478, 0.8577, 0.1969], ["O", 0.8132, 0.4782, 0.699]]}, "run_times": ["r²SCAN and HSE06 on the channel's crystal in our DFT code (8 atoms): 9 s on 16 vCPUs (AMD EPYC).", "melt, quench and vibrations of the glass with PET-MAD, 6 runs (93 atoms): 2,244 to 2,349 s each on 4 vCPUs (AMD EPYC).", "r²SCAN relaxation of the glass in our DFT code, 6 runs (93 atoms): 164 to 508 s each on 16 vCPUs (AMD EPYC, Intel Xeon).", "levels of the glass in our DFT code, once with HSE06 and twice with dielectric-dependent PBE0, 6 runs (93 atoms): 208 to 1,402 s each on 16 vCPUs (AMD EPYC, Intel Xeon).", "melt and quench of the insulator on the channel with PET-MAD, 10 runs (224 atoms): 873 to 1,614 s each on 16 vCPUs (AMD EPYC).", "r²SCAN relaxation of the stack in our DFT code, 10 runs (224 atoms): 116 to 473 s each on 16 vCPUs (AMD EPYC, Intel Xeon)."]}